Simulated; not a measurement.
{"formula": "BaMn2P2", "space_group": "I4/mmm", "property": "relaxed structure and formation energy", "method": {"name": "r²SCAN", "program": "dft", "known_error": "On compounds other than oxides and halides in our tests, it missed measured formation enthalpies by 0.06 eV per atom and volumes by 1.6% on average. Its competing phases and elements may have used any of our builds. Put on one zero, their energies agreed within 0.13 meV per atom in nine of ten, but about one magnetic run in fifty ended in another state."}, "notes": ["A learned potential took the relaxation's first steps, and DFT finished it. No distortion of lower symmetry was looked for, except any that an order of spins or orbitals brings, so the crystal may be unstable against one.", "The hull is built from a list of measured and predicted phases of these elements, in the same method. Most of those were relaxed by a learned potential and then loosely by DFT, which in a few left the potential's cell as it was.", "In our tests the cohesive energies of 22 transition metals missed by 0.4 eV per atom on average, and a compound carries its elements' errors in proportion.", "The formation energy is relative to bcc Ba, antiferromagnetic δ-Mn (lower in r²SCAN than its usual form) and black P (measured enthalpies usually start from red P or else from white P, which lies higher).", "Our list of phases has no other structure of this formula, so none was compared.", "r²SCAN can choose the wrong magnetic order, or give one to a crystal that really has none."], "caution": "Some of these results are doubtful; see the notes after them.", "values": {"formation_energy_eV_per_atom": -1.051, "energy_above_hull_meV_per_atom": 0, "cohesive_energy_eV_per_atom": 4.1, "band_gap_eV": 0.46, "gap_is_direct": false, "least_direct_gap_eV": 0.6, "density_g_per_cm3": 4.82, "volume_Å3_per_atom": 21.3, "magnetic_order": "antiferromagnetic", "kind_of_order_is_decided_in_this_method": true, "net_moment_μB_per_formula_unit": 0.0, "dimensions_of_bonding": 3, "is_polar": false, "nearest_neighbours_Å": {"Mn–P": 2.44, "Ba–P": 3.43}, "neighbours": {"Ba": "8 P at 3.43 Å [BaP₈ cube]", "Mn": "4 P at 2.44 Å and 4 Mn at 2.85 Å [MnP₄ tetrahedron]", "P": "4 Mn at 2.44 Å and 4 Ba at 3.43 Å"}, "shortest_distances_of_other_pairs_Å": {"Ba–Mn": 3.84}, "lowest_mixture_of_other_formulas": [{"formula": "Mn2P", "space_group": "Pnma", "share_of_atoms": 0.6, "formation_energy_eV_per_atom": -0.553, "structure_is_by_analogy": true}, {"formula": "BaP", "space_group": "P-62m", "share_of_atoms": 0.4, "formation_energy_eV_per_atom": -1.236, "structure_is_by_analogy": true}], "energy_above_that_mixture_meV_per_atom": -225}, "measured": ["The measured magnetic order is antiferromagnetic, in a collinear Néel-type pattern, down to 2 K, by magnetic susceptibility, on a single crystal (Jacobs and Pandey, arXiv:2402.06432, 2024).", "The measured ordered moment of its Mn atoms is 4.2 ± 0.1 μB, at a low temperature (quoted by McGuire and Garlea, arXiv:1512.07085, 2015).", "The measured Néel temperature is 795 K, by magnetic susceptibility, on a single crystal (Jacobs and Pandey, arXiv:2402.06432, 2024).", "The measured direction of the moments is along c, down to 2 K, by magnetic susceptibility, on a single crystal (Jacobs and Pandey, arXiv:2402.06432, 2024).", "The measured Debye temperature is 348 K, from heat capacity below 10 K, on a single crystal (Jacobs and Pandey, arXiv:2402.06432, 2024).", "The measured heat capacity is 24.54 J/(K·mol of atoms), at 291 K, by calorimetry (Jacobs and Pandey, arXiv:2402.06432, 2024).", "A real order can be non-collinear, or repeat over a longer distance than any of the few arrangements that are calculated.", "An ordered moment that is measured by neutrons includes the orbital part, and in an antiferromagnet is lowered by zero-point fluctuations of the spins, while a calculated one is the spin within a sphere.", "Measured: volume 21.29 Å³/atom (diffraction)."], "structure": {"cell": {"a": 4.036, "c": 13.07}, "sites": [["Ba", "2a", 0, 0, 0], ["Mn", "4d", 0, 0.5, 0.25], ["P", "4e", 0, 0, 0.3544]], "relaxed_in": "r²SCAN", "before_relaxation": {"source": "a calculated one from the Materials Project", "space_group": "I4/mmm", "cell": {"a": 3.785, "c": 13.199}, "sites": [["Ba", "2a", 0, 0, 0], ["Mn", "4d", 0, 0.5, 0.25], ["P", "4e", 0, 0, 0.3501]]}}, "notes_on_the_results": {"notes": ["Through its 8 P, Ba shares faces with 4 Ba, edges with 4 Ba and 8 Mn, and corners with 16 Mn. Through its 4 P, Mn shares edges with 4 Ba and 4 Mn, and corners with 8 Ba and 4 Mn (Mn–P–Mn 112°).", "The Mn₂P in the mixture lies 18 meV per atom below a measured form, which is in space group P-62m (COD 1539073).", "The band gap is indirect, from a point near k = (0.04, 0.04, 0) to a point near k = (0, 0, 0.6). The least direct gap lies at a point near k = (0, 0, 0.6). Here k is in the reciprocal axes of the conventional cell.", "Without a U, the gap in r²SCAN of a compound with moments on an open d shell can be several times too narrow."]}, "run_times": {"relaxation_and_ground_state": ["r²SCAN single point, 25 runs: from 6 s (5 atoms, 512 k-points, light settings) to 15 s (5 atoms, 800 k-points, spin-polarised) on 4 vCPUs (AMD EPYC), summing to 3.8 min.", "r²SCAN single point, 6 runs (spin-polarised, light settings): from 5 s (10 atoms, 288 k-points) to 12 s (20 atoms, 128 k-points) on 16 vCPUs (AMD EPYC), summing to 55 s.", "r²SCAN relaxation, 4 runs (5 atoms, spin-polarised): from 9 s (200 k-points, 2 steps) to 19 s (400 k-points, 8 steps) on 4 vCPUs (AMD EPYC), summing to 62 s.", "r²SCAN relaxation, 6 runs (spin-polarised): from 7 s (10 atoms, 96 k-points, 2 steps) to 15 s (10 atoms, 200 k-points, 6 steps) on 16 vCPUs, summing to 67 s.", "r²SCAN single point with band energies, 2 runs (5 atoms, 400 k-points, spin-polarised): 12 s (bands at 17 k-points) and 33 s (bands at 128 k-points) on 4 vCPUs (AMD EPYC).", "Together these used 55 vCPU-minutes."]}}